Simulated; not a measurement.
{"material": "amorphous SiO₂/largely crystalline HfO₂ with an oxide layer of 75% P and 25% Y", "family": "dipole layers between amorphous silica and largely crystalline hafnia", "design": {"dopant": "P", "codopant": "Y", "share": 25}, "added_cations_1e14_per_cm2": {"P": 5.44, "Y": 1.81}, "method": "Learned potentials made this structure. NEP89 quenched the two films, and PET-MAD relaxed them, and then, with every mass set to 25 u, melted the middle of the stack at 5000 K, held it at 3200 K for 4.5 ps, cooled it to 1400 K in 9 ps and then to 100 K, and relaxed it. r²SCAN at 500 eV (PAW, Γ point, dipole correction) then relaxed it for up to 12 steps, towards 0.12 eV/Å. Atoms tagged 0 stayed where the potentials put them, and those tagged 2 moved as one body. The undoped stacks' and crystalline oxides' values were calculated beforehand in the DFT code, with the same PAW files. A threshold shift is the vacuum step of a blank, which is the same stack with a layer of HfO₂, less this stack's. Each film's order is measured by the strongest Bragg peak of its outermost 12 cations, which is 1 in a perfect crystal. With only that many atoms, even a glass has a sizeable peak by chance. They are mostly atoms that are held during the melt, so either film can be less ordered nearer the layer. A cell counts only if a chain of bonds to oxygen joins the silica to the hafnia. By our own rule, a bond is within 1.25 times the sum of two covalent radii, or 3.1 Å for Ag, Cd, Hg, Tl, Pb, Bi and Po. This test wasn't applied to the blank's cells, or to those of the check against measurements. In trials with P alone, no chain of bonds joined the silica to the hafnia in 3 of 16 cells. The shift of such a cell is that of two separate faces with the oxide between them, and not of a bonded gate stack.", "check_against_measurements": "This method missed its check: for six elements, differences between mean shifts were 0.32 V off, where 0.25 was allowed and predicting no change gives 0.44. That supports a large change's direction, and not its size. The other quantities are unchecked. No measured shift was compared for P. Measured with Y alone, in other stacks: −0.14 V for 0.1 nm of its oxide, and −0.22 V for 0.7 nm (Zheng et al., IEEE Transactions on Electron Devices, 2022).", "limits": "There is no silicon channel, gate metal or fixed charge, and the layer was put at the interface by hand. The potentials have no explicit long-range electrostatics. PET-MAD's energies favour large dipoles more than r²SCAN's do, so it probably exaggerates differences between layers. The slab's free faces can set its gap. The melt's height is fixed by an assumed volume for each oxide, which the added thickness mostly repeats.", "zero_of_the_shifts": "The blank only adds HfO₂ to HfO₂, which should shift nothing, yet its vacuum step lies 0.26 ± 0.05 V from that of the stack with no layer, for an unknown cause. So the zero of these shifts is unsure by about that much, and those from the blank were mostly more negative than the measured ones.", "threshold_shift_of_all_cells_V": {"mean": -0.42, "standard_error": 0.111, "cells": 114, "mean_from_the_stack_with_no_layer": -0.139}, "r2SCAN": {"vacuum_step_hafnia_less_silica_eV": -2.845, "slab_gap_eV": 3.285, "highest_filled_state_shares": {"Si": 0.03, "O": 0.96, "Hf": 0.0, "Y": 0.01, "P": 0.0}, "lowest_empty_state_shares": {"Si": 0.0, "O": 0.39, "Hf": 0.61, "Y": 0.0, "P": 0.0}, "threshold_shift_V": 1.229, "largest_force_left_eV_per_angstrom": 0.115, "dopants": {"P": {"effective_coordination_number": 3.91, "oxygen_bond_angstrom": 1.537, "share_of_its_oxygens_on_Si": 0.09, "share_of_its_oxygens_on_Hf": 0.57}, "Y": {"effective_coordination_number": 4.13, "oxygen_bond_angstrom": 2.194, "share_of_its_oxygens_on_Si": 0.22, "share_of_its_oxygens_on_Hf": 0.0}}, "strongest_Bragg_peak_of_the_outermost": {"Hf": 1.0, "Si": 0.68}, "fewest_bonds_to_cut_to_part_the_films": 4, "Si_O_Si_bridges": 46, "oxygens_on_one_Si": 4, "O_O_bonds": 0}, "structure_from_the_learned_potentials": {"cell_angstrom": [10.5, 10.5, 30.0], "elements": "Si O Si O O O O O O Si O O O O Si Si O Si O Si O O O O Si O Si Si O O Si O O Si Si Si O O O Si O Si O O O Si Si Si Si O O O O O O O O O O O Si Si O O Si O O Si O O O O Hf O O O O O O O O O O O Hf Hf Hf O Hf O O O O O Hf Hf O O Hf O Hf O O O Hf O O O O Hf Hf O O Hf O O O O Hf Hf O O Hf Hf O O Hf O O Hf O O O Hf Hf O O O Hf O Hf O Hf O O Y O O O O O P O O O P O P Y O O P O P O O O O P O", "tags": "11101010110010101110000110000110000010011010110111100110111000100001110011112122211211121222111221212222121122212221211121121112211112211221222211111111111111111111111111", "positions_angstrom": [[5.254, 9.508, 11.676], [9.955, 1.18, 10.072], [2.412, 8.968, 11.438], [9.895, 1.526, 6.192], [3.336, 1.99, 12.536], [2.95, 8.216, 5.469], [3.814, 8.988, 12.266], [3.954, 6.67, 8.894], [7.732, 2.848, 9.908], [8.415, 1.474, 10.577], [7.539, 0.433, 5.423], [5.524, 9.154, 5.394], [1.484, 7.641, 11.722], [8.316, 4.594, 7.835], [7.105, 7.458, 13.082], [4.426, 3.384, 8.717], [0.694, 1.704, 13.223], [7.305, 4.174, 9.031], [1.689, 2.2, 10.642], [0.412, 2.685, 6.734], [1.203, 8.597, 7.381], [1.874, 0.763, 8.359], [1.94, 2.366, 6.318], [7.514, 5.437, 10.035], [8.474, 5.708, 11.302], [10.326, 4.081, 6.17], [7.068, 9.426, 5.865], [8.041, 10.284, 8.464], [0.317, 2.795, 8.363], [5.328, 8.8, 10.172], [1.815, 1.477, 12.124], [9.375, 7.399, 7.415], [2.1, 6.208, 6.964], [9.219, 7.242, 5.797], [4.06, 9.236, 6.124], [2.875, 1.327, 7.169], [8.321, 1.487, 12.158], [3.12, 4.274, 8.389], [8.546, 5.795, 5.472], [6.681, 4.507, 13.195], [6.332, 8.814, 12.692], [1.636, 7.568, 6.191], [8.109, 7.182, 11.859], [5.764, 4.244, 8.364], [5.667, 3.341, 12.648], [4.757, 2.213, 11.773], [8.265, 1.59, 6.3], [4.142, 8.288, 9.152], [0.635, 6.86, 10.562], [4.591, 2.881, 10.286], [7.688, 0.062, 10.009], [0.289, 7.352, 5.264], [3.415, 0.221, 6.125], [10.072, 5.771, 11.11], [2.784, 8.838, 9.852], [9.588, 9.929, 8.128], [8.083, 4.558, 12.386], [5.36, 0.657, 11.661], [9.975, 9.182, 13.849], [7.849, 1.303, 7.879], [10.303, 8.498, 8.178], [2.657, 5.803, 8.438], [1.538, 5.985, 9.564], [7.112, 9.356, 7.497], [8.732, 4.411, 6.291], [4.313, 8.902, 7.675], [8.168, 8.371, 5.263], [0.848, 1.66, 9.377], [1.713, 10.368, 11.748], [10.399, 8.029, 9.713], [4.19, 2.051, 7.815], [7.878, 3.098, 5.798], [0.356, 9.111, 17.749], [5.891, 3.314, 18.96], [4.347, 8.704, 18.237], [9.606, 9.018, 19.322], [0.653, 4.301, 24.736], [3.582, 3.215, 17.832], [4.155, 4.302, 24.736], [0.654, 9.551, 24.737], [9.406, 1.892, 22.727], [4.062, 5.843, 21.097], [2.008, 8.948, 19.326], [7.655, 9.55, 24.736], [5.728, 7.256, 20.648], [4.037, 4.481, 19.306], [5.87, 2.01, 20.662], [4.156, 9.55, 24.736], [2.571, 7.214, 20.549], [5.906, 9.868, 22.917], [5.903, 1.894, 22.727], [9.406, 9.867, 22.916], [5.766, 5.888, 19.135], [9.641, 3.904, 19.878], [0.62, 4.757, 18.709], [2.404, 8.4, 24.307], [4.152, 7.11, 24.674], [0.611, 6.482, 20.833], [9.406, 3.15, 24.309], [0.136, 2.984, 17.777], [4.155, 5.735, 23.206], [7.657, 4.301, 24.737], [7.657, 7.109, 24.677], [4.156, 1.86, 24.683], [9.223, 7.272, 20.462], [2.405, 4.619, 22.918], [2.64, 5.991, 18.878], [4.171, 0.734, 21.171], [9.406, 4.614, 22.914], [5.905, 3.15, 24.31], [9.406, 8.399, 24.308], [8.917, 1.376, 18.66], [0.655, 7.108, 24.68], [4.156, 0.488, 23.211], [2.399, 7.146, 22.723], [4.168, 3.16, 20.812], [0.656, 1.86, 24.682], [4.162, 8.37, 20.816], [4.976, 1.865, 17.608], [7.593, 4.675, 19.345], [2.407, 1.898, 22.728], [7.311, 8.44, 20.219], [9.32, 2.119, 20.657], [2.405, 3.152, 24.311], [0.646, 1.132, 20.965], [7.523, 3.224, 20.838], [2.555, 1.825, 20.58], [5.906, 4.618, 22.918], [5.906, 7.143, 22.725], [7.668, 10.096, 19.15], [1.899, 3.644, 19.833], [0.757, 7.18, 17.4], [7.767, 0.673, 21.006], [7.656, 0.485, 23.209], [0.655, 5.737, 23.207], [6.007, 0.765, 19.054], [6.013, 2.875, 16.264], [7.655, 1.859, 24.679], [0.657, 0.487, 23.21], [7.649, 5.995, 21.044], [7.657, 5.734, 23.207], [9.408, 7.143, 22.725], [5.905, 8.4, 24.306], [2.406, 9.871, 22.919], [7.201, 4.283, 14.746], [9.288, 0.909, 13.937], [2.45, 6.727, 15.583], [5.49, 5.358, 16.268], [8.134, 7.549, 14.431], [9.133, 1.795, 16.095], [2.338, 9.398, 16.994], [3.096, 9.568, 18.322], [7.179, 9.62, 17.304], [7.333, 10.403, 14.916], [5.738, 8.513, 15.582], [9.516, 8.158, 14.836], [0.001, 6.878, 14.975], [1.069, 6.406, 16.101], [4.374, 7.204, 16.54], [6.168, 6.102, 13.244], [7.66, 4.511, 17.24], [6.579, 4.29, 16.178], [5.219, 0.321, 16.31], [6.391, 9.866, 15.951], [0.364, 0.568, 17.403], [9.208, 6.077, 18.919], [9.509, 8.752, 16.247], [3.262, 0.568, 18.689], [9.876, 1.742, 17.388], [0.838, 4.982, 16.541]]}, "structure_after_r2SCAN": {"cell_angstrom": [10.5, 10.5, 30.0], "elements": "Si O Si O O O O O O Si O O O O Si Si O Si O Si O O O O Si O Si Si O O Si O O Si Si Si O O O Si O Si O O O Si Si Si Si O O O O O O O O O O O Si Si O O Si O O Si O O O O Hf O O O O O O O O O O O Hf Hf Hf O Hf O O O O O Hf Hf O O Hf O Hf O O O Hf O O O O Hf Hf O O Hf O O O O Hf Hf O O Hf Hf O O Hf O O Hf O O O Hf Hf O O O Hf O Hf O Hf O O Y O O O O O P O O O P O P Y O O P O P O O O O P O", "tags": "11101010110010101110000110000110000010011010110111100110111000100001110011112122211211121222111221212222121122212221211121121112211112211221222211111111111111111111111111", "positions_angstrom": [[5.167, 9.546, 11.607], [9.924, 1.189, 10.06], [2.352, 8.958, 11.41], [9.895, 1.526, 6.192], [3.258, 1.97, 12.544], [2.95, 8.216, 5.469], [3.752, 9.01, 12.238], [3.954, 6.67, 8.894], [7.699, 2.865, 9.882], [8.379, 1.492, 10.526], [7.539, 0.433, 5.423], [5.524, 9.154, 5.394], [1.455, 7.622, 11.725], [8.316, 4.594, 7.835], [6.94, 7.454, 12.911], [4.426, 3.384, 8.717], [0.607, 1.658, 13.213], [7.294, 4.188, 9.009], [1.643, 2.192, 10.647], [0.412, 2.685, 6.734], [1.203, 8.597, 7.381], [1.874, 0.763, 8.359], [1.94, 2.366, 6.318], [7.484, 5.457, 10.004], [8.445, 5.717, 11.264], [10.326, 4.081, 6.17], [7.068, 9.426, 5.865], [8.041, 10.284, 8.464], [0.317, 2.795, 8.363], [5.276, 8.825, 10.133], [1.742, 1.455, 12.115], [9.375, 7.399, 7.415], [2.1, 6.208, 6.964], [9.219, 7.242, 5.797], [4.06, 9.236, 6.124], [2.875, 1.327, 7.169], [8.234, 1.549, 12.103], [3.12, 4.274, 8.389], [8.546, 5.795, 5.472], [6.548, 4.543, 13.057], [6.264, 8.855, 12.578], [1.636, 7.568, 6.191], [8.065, 7.194, 11.803], [5.764, 4.244, 8.364], [5.567, 3.34, 12.595], [4.659, 2.212, 11.746], [8.265, 1.59, 6.3], [4.102, 8.286, 9.132], [0.617, 6.843, 10.552], [4.518, 2.892, 10.278], [7.664, 0.064, 10.002], [0.289, 7.352, 5.264], [3.415, 0.221, 6.125], [10.043, 5.761, 11.104], [2.734, 8.823, 9.831], [9.588, 9.929, 8.128], [8.006, 4.589, 12.359], [5.275, 0.68, 11.603], [9.659, 9.158, 13.632], [7.849, 1.303, 7.879], [10.303, 8.498, 8.178], [2.657, 5.803, 8.438], [1.533, 5.974, 9.566], [7.112, 9.356, 7.497], [8.732, 4.411, 6.291], [4.313, 8.902, 7.675], [8.168, 8.371, 5.263], [0.829, 1.651, 9.365], [1.638, 10.351, 11.72], [10.392, 8.025, 9.713], [4.19, 2.051, 7.815], [7.878, 3.098, 5.798], [-0.032, 9.15, 17.556], [5.43, 3.359, 18.743], [3.961, 8.752, 17.999], [9.19, 9.074, 19.111], [0.182, 4.382, 24.505], [3.111, 3.256, 17.643], [3.684, 4.382, 24.505], [0.183, 9.631, 24.506], [8.935, 1.973, 22.496], [3.602, 5.912, 20.878], [1.612, 9.0, 19.094], [7.183, 9.63, 24.505], [5.272, 7.323, 20.413], [3.58, 4.532, 19.095], [5.411, 2.048, 20.417], [3.685, 9.631, 24.505], [2.114, 7.271, 20.328], [5.434, 9.948, 22.686], [5.432, 1.975, 22.496], [8.935, 9.948, 22.685], [5.311, 5.925, 18.936], [9.181, 3.983, 19.703], [0.174, 4.837, 18.543], [1.933, 8.48, 24.076], [3.68, 7.191, 24.443], [0.148, 6.538, 20.618], [8.934, 3.231, 24.078], [-0.221, 3.001, 17.686], [3.684, 5.816, 22.975], [7.186, 4.381, 24.506], [7.186, 7.189, 24.446], [3.685, 1.941, 24.452], [8.757, 7.348, 20.228], [1.933, 4.7, 22.687], [2.163, 6.03, 18.694], [3.712, 0.792, 20.934], [8.934, 4.695, 22.683], [5.434, 3.23, 24.079], [8.934, 8.48, 24.077], [8.495, 1.422, 18.443], [0.184, 7.189, 24.45], [3.685, 0.569, 22.98], [1.928, 7.226, 22.492], [3.719, 3.208, 20.596], [0.184, 1.94, 24.451], [3.708, 8.428, 20.59], [4.542, 1.951, 17.344], [7.131, 4.735, 19.164], [1.936, 1.978, 22.497], [6.854, 8.5, 19.965], [8.865, 2.182, 20.428], [1.934, 3.232, 24.08], [0.188, 1.194, 20.75], [7.061, 3.272, 20.63], [2.096, 1.89, 20.34], [5.435, 4.698, 22.687], [5.435, 7.224, 22.494], [7.232, 10.156, 18.905], [1.452, 3.724, 19.681], [0.358, 7.21, 17.21], [7.306, 0.732, 20.777], [7.185, 0.566, 22.978], [0.183, 5.818, 22.976], [5.58, 0.826, 18.789], [5.537, 3.044, 16.032], [7.184, 1.939, 24.448], [0.185, 0.568, 22.979], [7.181, 6.076, 20.834], [7.186, 5.815, 22.976], [8.937, 7.223, 22.494], [5.434, 8.481, 24.075], [1.935, 9.952, 22.688], [6.97, 4.405, 14.644], [9.153, 0.924, 13.837], [2.08, 6.659, 15.433], [5.184, 5.533, 16.046], [7.816, 7.549, 14.348], [8.799, 1.923, 15.91], [1.95, 9.412, 16.751], [2.704, 9.608, 18.078], [6.799, 9.661, 17.065], [7.049, 10.512, 14.722], [5.37, 8.647, 15.289], [9.2, 8.176, 14.652], [-0.332, 6.896, 14.793], [0.686, 6.4, 15.935], [4.011, 7.339, 16.222], [5.983, 6.113, 12.993], [7.251, 4.544, 17.11], [6.216, 4.411, 15.992], [4.888, 0.432, 16.05], [6.056, 9.97, 15.693], [-0.031, 0.607, 17.213], [8.748, 6.153, 18.708], [9.189, 8.824, 16.037], [2.851, 0.606, 18.432], [9.506, 1.802, 17.213], [0.385, 4.992, 16.384]]}, "notes_on_the_results": {"note": "This is one small cell. Its step scatters from cell to cell by 0.6 to 1.2 V, depending on the layer, so only the mean of many is a prediction. A state's shares are as the DFT code divides it among the atoms, and another division would give other shares. In 26 of the 114 cells in the mean, cutting 3 bonds or fewer would part the two films. The other 88 have a mean shift of −0.44 ± 0.13 V."}, "run_times": ["melt and quench of 2 cells with the learned potential PET-MAD, 64 runs (170 atoms): 2,610 to 5,539 s each on 4 vCPUs (AMD EPYC, Intel Xeon).", "r²SCAN relaxation, 128 runs (170 atoms): 126 to 662 s each on 16 vCPUs (AMD EPYC, Intel Xeon).", "HSE06 single point, 3 runs (170 atoms): 481 to 887 s each on 16 vCPUs (AMD EPYC, Intel Xeon)."]}